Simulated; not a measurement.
{"formula": "Y2Cl3", "space_group": "C2/m", "property": "band gap under pressure", "method": {"name": "r²SCAN+rVV10, from cells of slightly less and more volume with the shape and atoms relaxed, at 0 K", "program": "dft", "known_error": "In our tests of r²SCAN on nine mostly stiff crystals without moments, the gap's dE/d ln V was on average 1.0 eV from the measured one and its dE/dP 7 meV per GPa, though a soft crystal's error per GPa can be many times that."}, "caution": "Some of these results are doubtful; see the notes after them.", "structure": {"cell": {"a": 15.031, "b": 3.829, "c": 10.038, "beta": 117.7}, "sites": [["Y", "4i", 0.0894, 0, 0.4481], ["Y", "4i", 0.3629, 0, 0.2067], ["Cl", "4i", 0.1581, 0, 0.0111], ["Cl", "4i", 0.2701, 0, 0.3824], ["Cl", "4i", 0.4508, 0, 0.7684]], "relaxed_in": "r²SCAN+rVV10", "starting_structure": "a calculated one from the Materials Project"}, "values": {"gap_slope_with_pressure_meV_per_GPa": -26.4, "gap_slope_with_log_volume_eV": 0.91, "least_direct_gap_slope_with_log_volume_eV": 0.41, "hydrostatic_bulk_modulus_GPa": 34.5}, "ground_state": {"method": "r²SCAN+rVV10", "program": "dft", "energy_above_hull_meV_per_atom": 0, "band_gap_eV": 0.83, "magnetic_order": "none"}, "notes_on_the_results": {"notes": ["With 2% less and more volume (steps of 0.02 in ln V), and the shape and atoms relaxed, the pressure changes by +0.75 and −0.63 GPa, which is a bulk modulus of 34.5 GPa. Each 1% of volume changes a by 0.46%, b by 0.26% and c by 0.46%, and the angles too.", "The r²SCAN+rVV10 gap changes by −18 meV when squeezed and by +19 meV when stretched, so dE/d ln V is 0.91 eV and dE/dP is −26.4 meV per GPa.", "The least direct gap changes by −8 meV when squeezed and by +8 meV when stretched, so its dE/d ln V is 0.41 eV and its dE/dP is −11.9 meV per GPa.", "A slope of under 1 eV in the volume is within the method's error, so even its sign is unsure.", "The remaining notes are on the crystal's structure and ground state.", "At its size, the gap in r²SCAN+rVV10 is typically 20 to 40% too narrow, by our tests, and can be under half the real one."]}, "run_times": {"this_property": ["r²SCAN+rVV10 relaxation in a fixed cell, 9 runs (10 atoms, 200 k-points): from 12 s (2 steps) to 22 s (5 steps) on 16 vCPUs (AMD EPYC), summing to 2.5 min.", "r²SCAN+rVV10 single point with band energies, 3 runs (10 atoms, bands at 64 k-points): from 8 s (108 k-points) to 10 s (96 k-points) on 16 vCPUs (AMD EPYC), summing to 26 s.", "Together these used 46 vCPU-minutes."]}}